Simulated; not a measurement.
{"formula": "Y2Pd7Al12", "space_group": "P-6", "property": "optical response and colour of a metal", "method": {"name": "r²SCAN", "program": "dft", "known_error": "In our tests on 21 metals, its reflectance near 633 nm missed the measured one by 4 percentage points in the median, but by 19 to 28 in copper, TiN and AuAl₂, and in an earlier test by 38 in VN."}, "notes": ["The spectrum is that of independent particles, without local fields or spin–orbit coupling. The free electrons' damping isn't calculated, but taken as 0.1 eV. The transitions between bands are smeared by 0.1 eV, and their lifetimes, which would smooth peaks and dips, are left out.", "A reflectance is a flat surface's at normal incidence, and the colour is that of its mirror reflection in daylight. They and ε are means over polarisations. The film is free-standing and has that mean ε, and the sunlight is AM1.5G. The sphere is far smaller than the wavelength, and a value for a range is a mean over photon energy. The dip is the lowest clear local minimum from 390 to 750 nm, and its place is only rough.", "The lowest plasmon is taken as the first energy at which ε₁ rises through zero with an ε₂ under 2, or under 5 if that zero is sharp. The strongest peak of energy loss can lie far higher. Over 8 eV ε₁ often grazes zero, so the plasmon can be many eV wide, and another zero could have counted. Its energy hasn't been tested against measurement."], "structure": {"cell": {"a": 9.824, "c": 4.175}, "sites": [["Y", "1a", 0, 0, 0], ["Y", "1d", "1/3", "2/3", 0.5], ["Pd", "1e", "2/3", "1/3", 0], ["Pd", "3j", 0.0199, 0.4631, 0], ["Pd", "3k", 0.2445, 0.2387, 0.5], ["Al", "3j", 0.1545, 0.7675, 0], ["Al", "3j", 0.3733, 0.2034, 0], ["Al", "3k", 0.0151, 0.2815, 0.5], ["Al", "3k", 0.5448, 0.4126, 0.5]], "relaxed_in": "r²SCAN", "starting_structure": "a calculated one from the Alexandria database"}, "values": {"unscreened_plasma_energy_of_free_electrons_eV": 3.5, "least_unscreened_plasma_energy_over_polarisations_eV": 2.11, "polarisation_of_plasmon_and_onset": "along c", "lowest_plasmon_eV": 15.99, "interband_onset_eV": null, "reflectance_percent": {"450 nm": 49, "550 nm": 51, "633 nm": 55, "650 nm": 56}, "permittivity_at_633_nm": {"ε1": -2.1, "ε2": 19}, "dip_in_reflectance": {"wavelength_nm": 410, "reflectance_percent": 47}, "interband_ε2": {"0.5 eV": 80, "0.75 eV": 49, "1 eV": 40, "1.25 eV": 27, "1.5 eV": 20, "2 eV": 18, "3 eV": 14, "5 eV": 6.8}, "plasmonic_quality_−ε1/ε2_at_633_nm": 0.11, "colour_CIELAB": {"L*": 77, "a*": 2, "b*": 2, "C*": 3}, "sunlight_absorbed_by_an_opaque_piece_percent": 41, "daylight_through_a_10_nm_film_percent": 26, "width_of_hyperbolic_range_eV": 0.0, "absorption_of_a_small_sphere_in_water_um2_per_um3": {"400 to 700 nm": 16, "700 to 1350 nm": 5.2}, "mean_interband_ε2_from_800_to_2500_nm": 40}, "ground_state": {"method": "r²SCAN", "program": "dft", "energy_above_hull_meV_per_atom": 31, "magnetic_order": "none"}, "notes_on_the_results": {"notes": ["The free electrons' plasma energy is 3.50 eV (2.1 across c and 5.3 along c). The plasmon is given for light polarised along c, where the crystal conducts best. That polarisation's ε₁ first rises through zero at 2.13 eV, but with an ε₂ of 11 that is too damped to count as a plasmon. The lowest zero that is sharp, or has little loss, is the plasmon at 15.99 eV.", "For light polarised along c, the ε₂ of the transitions between bands is already over 1 at 0.3 eV, the lowest energy that is looked at, so no onset is given. A clear window, in which it stays under 1 just above the plasmon, is looked for only where the plasmon lies under 5 eV.", "At 633 nm, depending on the polarisation, it reflects 58% across c and 49% along c, a contrast of 9 points.", "The absorption of a small sphere of it in water has no strong, clear peak between 0.5 and 5 eV, but rises to 78 μm² per μm³ by 5 eV. The sphere's plasmon needs ε₁ near −3.5 and a small ε₂.", "From 0.3 eV, the lowest energy that is looked at, to 1.11 eV, ε₁ is negative for one polarisation and positive for another, and that is the widest of several such stretches. But to count as hyperbolic it has to be larger in size than ε₂ in both, and no such range is 0.05 eV wide. Within that stretch it comes nearest at 0.32 eV, where ε is 45 + 88i across c and −205 + 162i along c."]}, "run_times": {"this_property": ["r²SCAN single point with independent-particle optics (21 atoms, 275 k-points, 243 bands, k·p interpolation between the k-points): 73 s on 16 vCPUs (AMD EPYC)."]}}